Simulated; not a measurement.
{"series": "A molecule breaks one of a surface atom's bonds (the etchant: HF; the proton's relay: HF; the surface: Si(110), with one H on each top Si atom; the site: 1; the atom's end groups: F; the atom's bonds to the solid: 3; the kind of bond: one to the solid)", "what_changes": "the bond", "about": "These values are gathered from the members' own records, and the series may have further members that aren't given here. A pair of members is compared in the methods that have both. The methods disagree on it if two put it in opposite orders, each by more than any stated margin, and it's otherwise too close to tell if one is within that margin. Signs are counted likewise. A percentage is null where the mean size is within the margin. Agreement between methods doesn't show that they're right.", "quantities": [{"quantity": "the barrier from the lowest earlier minimum on the surface to the saddle, in eV", "methods_and_checks": ["Plane-wave PAW DFT on slabs in VASP 6.6.1, with no zero-point terms. A learned potential proposed the structures, r²SCAN+rVV10 converged them, and any other method is a single point on those. Where 17 saddles from the same search were set against experiments, mostly for small molecules on silicon and metals, r²SCAN+rVV10's energy from the gas was off by 0.38 eV on average (70% of their mean size), and too low in 16. Against seven measured activation energies of eliminations from silanes, halodisilanes and germanes in the gas, r²SCAN+rVV10 with zero-point terms was off by 0.18 eV on average (8%), and missed our mark on the changes between like reactions (0.28 eV off, or about 100% of their mean size). On those molecules ωB97M-V (7%) and CCSD(T) (5%) met our marks. The highest step of one atom's removal didn't predict the measured activation energies of eight whole etches of Si and SiO₂, and missed our mark. Three of those, all by halogens or their atoms, had a stage for which no path to a stable product was found, and the other five were off by 0.8 eV on average (about 80%). These checks, and any counts of repeated searches, are from calculations in our DFT code, another code. The quickest 26 of 28 steps that were searched afresh in both codes had the same sort of outcome, though in one a search found only a part of the path. Their r²SCAN+rVV10 barriers and other energies differed by a mean 0.018 eV (under 2%), and by at most 0.05 eV but for two reaction energies (0.13 and 0.28 eV), whose searches probably found different products. The other 2 weren't compared. RPBE has no dispersion term, so can put a state that dispersion binds, as it does a large adsorbed molecule, far too high. The methods' agreement is therefore also counted without it. A value “on a cluster” is a hybrid's on the slab, corrected to the named method on a cluster that is cut from it, and so isn't independent of that hybrid's."], "members": [{"member": "to *Si (a back bond)", "note": "On its path the second molecule reacts by itself, and relays no proton, and the first only takes its place afterwards.", "r²SCAN+rVV10": 1.85, "CCSD(T) on a cluster": 2.12, "HSE06-D3(BJ)": 1.98, "rev-vdW-DF2": 1.8, "RPBE": 1.99, "ωB97M-V on a cluster": 1.98}, {"member": "to *SiH (a chain bond)", "note": "Its own record lists a doubt.", "r²SCAN+rVV10": 2.01, "CCSD(T) on a cluster": 2.62, "HSE06-D3(BJ)": 2.35, "rev-vdW-DF2": 1.93, "RPBE": 2.29, "ωB97M-V on a cluster": 2.4}], "agreement": {"margin": 0.03, "all methods but CCSD(T) on a cluster and RPBE and ωB97M-V on a cluster": {"on_each_member's_sign": {"agree": 2, "disagree": 0}, "on_each_pair's_order": {"agree": 1, "disagree": 0}}, "all methods": {"on_each_member's_sign": {"agree": 2, "disagree": 0}, "on_each_pair's_order": {"agree": 1, "disagree": 0}}, "HSE06-D3(BJ) against r²SCAN+rVV10": {"on_each_member's_sign": {"agree": 2, "disagree": 0}, "on_each_pair's_order": {"agree": 1, "disagree": 0}, "mean_difference": 0.235, "mean_absolute_difference_as_percent_of_the_mean_size": 12.2, "mean_absolute_difference_in_changes_between_members_as_percent_of_their_mean_size": 131.3}, "rev-vdW-DF2 against r²SCAN+rVV10": {"on_each_member's_sign": {"agree": 2, "disagree": 0}, "on_each_pair's_order": {"agree": 1, "disagree": 0}, "mean_difference": -0.065, "mean_absolute_difference_as_percent_of_the_mean_size": 3.4, "mean_absolute_difference_in_changes_between_members_as_percent_of_their_mean_size": 18.7}, "CCSD(T) on a cluster against r²SCAN+rVV10": {"on_each_member's_sign": {"agree": 2, "disagree": 0}, "on_each_pair's_order": {"agree": 1, "disagree": 0}, "mean_difference": 0.44, "mean_absolute_difference_as_percent_of_the_mean_size": 22.8, "mean_absolute_difference_in_changes_between_members_as_percent_of_their_mean_size": 212.5}, "RPBE against r²SCAN+rVV10": {"on_each_member's_sign": {"agree": 2, "disagree": 0}, "on_each_pair's_order": {"agree": 1, "disagree": 0}, "mean_difference": 0.21, "mean_absolute_difference_as_percent_of_the_mean_size": 10.9, "mean_absolute_difference_in_changes_between_members_as_percent_of_their_mean_size": 87.5}, "ωB97M-V on a cluster against r²SCAN+rVV10": {"on_each_member's_sign": {"agree": 2, "disagree": 0}, "on_each_pair's_order": {"agree": 1, "disagree": 0}, "mean_difference": 0.26, "mean_absolute_difference_as_percent_of_the_mean_size": 13.5, "mean_absolute_difference_in_changes_between_members_as_percent_of_their_mean_size": 162.5}}}, {"quantity": "the largest rise on the whole way from the reactants to the products, any desorption included, in eV", "methods_and_checks": ["Plane-wave PAW DFT on slabs in VASP 6.6.1, with no zero-point terms. A learned potential proposed the structures, r²SCAN+rVV10 converged them, and any other method is a single point on those. Where 17 saddles from the same search were set against experiments, mostly for small molecules on silicon and metals, r²SCAN+rVV10's energy from the gas was off by 0.38 eV on average (70% of their mean size), and too low in 16. Against seven measured activation energies of eliminations from silanes, halodisilanes and germanes in the gas, r²SCAN+rVV10 with zero-point terms was off by 0.18 eV on average (8%), and missed our mark on the changes between like reactions (0.28 eV off, or about 100% of their mean size). On those molecules ωB97M-V (7%) and CCSD(T) (5%) met our marks. The highest step of one atom's removal didn't predict the measured activation energies of eight whole etches of Si and SiO₂, and missed our mark. Three of those, all by halogens or their atoms, had a stage for which no path to a stable product was found, and the other five were off by 0.8 eV on average (about 80%). These checks, and any counts of repeated searches, are from calculations in our DFT code, another code. The quickest 26 of 28 steps that were searched afresh in both codes had the same sort of outcome, though in one a search found only a part of the path. Their r²SCAN+rVV10 barriers and other energies differed by a mean 0.018 eV (under 2%), and by at most 0.05 eV but for two reaction energies (0.13 and 0.28 eV), whose searches probably found different products. The other 2 weren't compared. RPBE has no dispersion term, so can put a state that dispersion binds, as it does a large adsorbed molecule, far too high. The methods' agreement is therefore also counted without it. A value “on a cluster” is a hybrid's on the slab, corrected to the named method on a cluster that is cut from it, and so isn't independent of that hybrid's."], "members": [{"member": "to *Si (a back bond)", "note": "On its path the second molecule reacts by itself, and relays no proton, and the first only takes its place afterwards.", "r²SCAN+rVV10": 1.85, "CCSD(T) on a cluster": 2.12, "HSE06-D3(BJ)": 1.98, "rev-vdW-DF2": 1.8, "RPBE": 1.99, "ωB97M-V on a cluster": 1.98}, {"member": "to *SiH (a chain bond)", "note": "Its own record lists a doubt.", "r²SCAN+rVV10": 2.01, "CCSD(T) on a cluster": 2.62, "HSE06-D3(BJ)": 2.35, "rev-vdW-DF2": 1.93, "RPBE": 2.29, "ωB97M-V on a cluster": 2.4}], "agreement": {"margin": 0.03, "all methods but CCSD(T) on a cluster and RPBE and ωB97M-V on a cluster": {"on_each_member's_sign": {"agree": 2, "disagree": 0}, "on_each_pair's_order": {"agree": 1, "disagree": 0}}, "all methods": {"on_each_member's_sign": {"agree": 2, "disagree": 0}, "on_each_pair's_order": {"agree": 1, "disagree": 0}}, "HSE06-D3(BJ) against r²SCAN+rVV10": {"on_each_member's_sign": {"agree": 2, "disagree": 0}, "on_each_pair's_order": {"agree": 1, "disagree": 0}, "mean_difference": 0.235, "mean_absolute_difference_as_percent_of_the_mean_size": 12.2, "mean_absolute_difference_in_changes_between_members_as_percent_of_their_mean_size": 131.3}, "rev-vdW-DF2 against r²SCAN+rVV10": {"on_each_member's_sign": {"agree": 2, "disagree": 0}, "on_each_pair's_order": {"agree": 1, "disagree": 0}, "mean_difference": -0.065, "mean_absolute_difference_as_percent_of_the_mean_size": 3.4, "mean_absolute_difference_in_changes_between_members_as_percent_of_their_mean_size": 18.7}, "CCSD(T) on a cluster against r²SCAN+rVV10": {"on_each_member's_sign": {"agree": 2, "disagree": 0}, "on_each_pair's_order": {"agree": 1, "disagree": 0}, "mean_difference": 0.44, "mean_absolute_difference_as_percent_of_the_mean_size": 22.8, "mean_absolute_difference_in_changes_between_members_as_percent_of_their_mean_size": 212.5}, "RPBE against r²SCAN+rVV10": {"on_each_member's_sign": {"agree": 2, "disagree": 0}, "on_each_pair's_order": {"agree": 1, "disagree": 0}, "mean_difference": 0.21, "mean_absolute_difference_as_percent_of_the_mean_size": 10.9, "mean_absolute_difference_in_changes_between_members_as_percent_of_their_mean_size": 87.5}, "ωB97M-V on a cluster against r²SCAN+rVV10": {"on_each_member's_sign": {"agree": 2, "disagree": 0}, "on_each_pair's_order": {"agree": 1, "disagree": 0}, "mean_difference": 0.26, "mean_absolute_difference_as_percent_of_the_mean_size": 13.5, "mean_absolute_difference_in_changes_between_members_as_percent_of_their_mean_size": 162.5}}}, {"quantity": "the saddle's energy from the gas, in eV", "methods_and_checks": ["Plane-wave PAW DFT on slabs in VASP 6.6.1, with no zero-point terms. A learned potential proposed the structures, r²SCAN+rVV10 converged them, and any other method is a single point on those. Where 17 saddles from the same search were set against experiments, mostly for small molecules on silicon and metals, r²SCAN+rVV10's energy from the gas was off by 0.38 eV on average (70% of their mean size), and too low in 16. Against seven measured activation energies of eliminations from silanes, halodisilanes and germanes in the gas, r²SCAN+rVV10 with zero-point terms was off by 0.18 eV on average (8%), and missed our mark on the changes between like reactions (0.28 eV off, or about 100% of their mean size). On those molecules ωB97M-V (7%) and CCSD(T) (5%) met our marks. The highest step of one atom's removal didn't predict the measured activation energies of eight whole etches of Si and SiO₂, and missed our mark. Three of those, all by halogens or their atoms, had a stage for which no path to a stable product was found, and the other five were off by 0.8 eV on average (about 80%). These checks, and any counts of repeated searches, are from calculations in our DFT code, another code. The quickest 26 of 28 steps that were searched afresh in both codes had the same sort of outcome, though in one a search found only a part of the path. Their r²SCAN+rVV10 barriers and other energies differed by a mean 0.018 eV (under 2%), and by at most 0.05 eV but for two reaction energies (0.13 and 0.28 eV), whose searches probably found different products. The other 2 weren't compared. RPBE has no dispersion term, so can put a state that dispersion binds, as it does a large adsorbed molecule, far too high. The methods' agreement is therefore also counted without it. A value “on a cluster” is a hybrid's on the slab, corrected to the named method on a cluster that is cut from it, and so isn't independent of that hybrid's."], "members": [{"member": "to *Si (a back bond)", "note": "On its path the second molecule reacts by itself, and relays no proton, and the first only takes its place afterwards.", "r²SCAN+rVV10": 1.12, "CCSD(T) on a cluster": 1.52, "HSE06-D3(BJ)": 1.32, "rev-vdW-DF2": 1.12, "RPBE": 1.68, "ωB97M-V on a cluster": 1.34}, {"member": "to *SiH (a chain bond)", "note": "Its own record lists a doubt.", "r²SCAN+rVV10": 1.27, "CCSD(T) on a cluster": 2.03, "HSE06-D3(BJ)": 1.69, "rev-vdW-DF2": 1.25, "RPBE": 1.99, "ωB97M-V on a cluster": 1.76}], "agreement": {"margin": 0.03, "all methods but CCSD(T) on a cluster and RPBE and ωB97M-V on a cluster": {"on_each_member's_sign": {"agree": 2, "disagree": 0}, "on_each_pair's_order": {"agree": 1, "disagree": 0}}, "all methods": {"on_each_member's_sign": {"agree": 2, "disagree": 0}, "on_each_pair's_order": {"agree": 1, "disagree": 0}}, "HSE06-D3(BJ) against r²SCAN+rVV10": {"on_each_member's_sign": {"agree": 2, "disagree": 0}, "on_each_pair's_order": {"agree": 1, "disagree": 0}, "mean_difference": 0.31, "mean_absolute_difference_as_percent_of_the_mean_size": 25.9, "mean_absolute_difference_in_changes_between_members_as_percent_of_their_mean_size": 146.7}, "rev-vdW-DF2 against r²SCAN+rVV10": {"on_each_member's_sign": {"agree": 2, "disagree": 0}, "on_each_pair's_order": {"agree": 1, "disagree": 0}, "mean_difference": -0.01, "mean_absolute_difference_as_percent_of_the_mean_size": 0.8, "mean_absolute_difference_in_changes_between_members_as_percent_of_their_mean_size": 13.3}, "CCSD(T) on a cluster against r²SCAN+rVV10": {"on_each_member's_sign": {"agree": 2, "disagree": 0}, "on_each_pair's_order": {"agree": 1, "disagree": 0}, "mean_difference": 0.58, "mean_absolute_difference_as_percent_of_the_mean_size": 48.5, "mean_absolute_difference_in_changes_between_members_as_percent_of_their_mean_size": 240.0}, "RPBE against r²SCAN+rVV10": {"on_each_member's_sign": {"agree": 2, "disagree": 0}, "on_each_pair's_order": {"agree": 1, "disagree": 0}, "mean_difference": 0.64, "mean_absolute_difference_as_percent_of_the_mean_size": 53.6, "mean_absolute_difference_in_changes_between_members_as_percent_of_their_mean_size": 106.7}, "ωB97M-V on a cluster against r²SCAN+rVV10": {"on_each_member's_sign": {"agree": 2, "disagree": 0}, "on_each_pair's_order": {"agree": 1, "disagree": 0}, "mean_difference": 0.355, "mean_absolute_difference_as_percent_of_the_mean_size": 29.7, "mean_absolute_difference_in_changes_between_members_as_percent_of_their_mean_size": 180.0}}}, {"quantity": "the adsorption energy, in eV", "methods_and_checks": ["Plane-wave PAW DFT on slabs in VASP 6.6.1, with no zero-point terms. A learned potential proposed the structures, r²SCAN+rVV10 converged them, and any other method is a single point on those. Where 17 saddles from the same search were set against experiments, mostly for small molecules on silicon and metals, r²SCAN+rVV10's energy from the gas was off by 0.38 eV on average (70% of their mean size), and too low in 16. Against seven measured activation energies of eliminations from silanes, halodisilanes and germanes in the gas, r²SCAN+rVV10 with zero-point terms was off by 0.18 eV on average (8%), and missed our mark on the changes between like reactions (0.28 eV off, or about 100% of their mean size). On those molecules ωB97M-V (7%) and CCSD(T) (5%) met our marks. The highest step of one atom's removal didn't predict the measured activation energies of eight whole etches of Si and SiO₂, and missed our mark. Three of those, all by halogens or their atoms, had a stage for which no path to a stable product was found, and the other five were off by 0.8 eV on average (about 80%). These checks, and any counts of repeated searches, are from calculations in our DFT code, another code. The quickest 26 of 28 steps that were searched afresh in both codes had the same sort of outcome, though in one a search found only a part of the path. Their r²SCAN+rVV10 barriers and other energies differed by a mean 0.018 eV (under 2%), and by at most 0.05 eV but for two reaction energies (0.13 and 0.28 eV), whose searches probably found different products. The other 2 weren't compared. RPBE has no dispersion term, so can put a state that dispersion binds, as it does a large adsorbed molecule, far too high. The methods' agreement is therefore also counted without it. A value “on a cluster” is a hybrid's on the slab, corrected to the named method on a cluster that is cut from it, and so isn't independent of that hybrid's."], "members": [{"member": "to *Si (a back bond)", "note": "On its path the second molecule reacts by itself, and relays no proton, and the first only takes its place afterwards.", "r²SCAN+rVV10": -0.74, "CCSD(T) on a cluster": -0.6, "HSE06-D3(BJ)": -0.66, "rev-vdW-DF2": -0.68, "RPBE": -0.31, "ωB97M-V on a cluster": -0.64}, {"member": "to *SiH (a chain bond)", "note": "Its own record lists a doubt.", "r²SCAN+rVV10": -0.74, "CCSD(T) on a cluster": -0.6, "HSE06-D3(BJ)": -0.66, "rev-vdW-DF2": -0.68, "RPBE": -0.3, "ωB97M-V on a cluster": -0.64}], "agreement": {"margin": 0.03, "all methods but CCSD(T) on a cluster and RPBE and ωB97M-V on a cluster": {"on_each_member's_sign": {"agree": 2, "disagree": 0}, "on_each_pair's_order": {"agree": 0, "disagree": 0, "too_close_to_tell": 1}}, "all methods": {"on_each_member's_sign": {"agree": 2, "disagree": 0}, "on_each_pair's_order": {"agree": 0, "disagree": 0, "too_close_to_tell": 1}}, "HSE06-D3(BJ) against r²SCAN+rVV10": {"on_each_member's_sign": {"agree": 2, "disagree": 0}, "on_each_pair's_order": {"agree": 0, "disagree": 0, "too_close_to_tell": 1}, "mean_difference": 0.08, "mean_absolute_difference_as_percent_of_the_mean_size": 10.8, "mean_absolute_difference_in_changes_between_members_as_percent_of_their_mean_size": null}, "rev-vdW-DF2 against r²SCAN+rVV10": {"on_each_member's_sign": {"agree": 2, "disagree": 0}, "on_each_pair's_order": {"agree": 0, "disagree": 0, "too_close_to_tell": 1}, "mean_difference": 0.06, "mean_absolute_difference_as_percent_of_the_mean_size": 8.1, "mean_absolute_difference_in_changes_between_members_as_percent_of_their_mean_size": null}, "CCSD(T) on a cluster against r²SCAN+rVV10": {"on_each_member's_sign": {"agree": 2, "disagree": 0}, "on_each_pair's_order": {"agree": 0, "disagree": 0, "too_close_to_tell": 1}, "mean_difference": 0.14, "mean_absolute_difference_as_percent_of_the_mean_size": 18.9, "mean_absolute_difference_in_changes_between_members_as_percent_of_their_mean_size": null}, "RPBE against r²SCAN+rVV10": {"on_each_member's_sign": {"agree": 2, "disagree": 0}, "on_each_pair's_order": {"agree": 0, "disagree": 0, "too_close_to_tell": 1}, "mean_difference": 0.435, "mean_absolute_difference_as_percent_of_the_mean_size": 58.8, "mean_absolute_difference_in_changes_between_members_as_percent_of_their_mean_size": null}, "ωB97M-V on a cluster against r²SCAN+rVV10": {"on_each_member's_sign": {"agree": 2, "disagree": 0}, "on_each_pair's_order": {"agree": 0, "disagree": 0, "too_close_to_tell": 1}, "mean_difference": 0.1, "mean_absolute_difference_as_percent_of_the_mean_size": 13.5, "mean_absolute_difference_in_changes_between_members_as_percent_of_their_mean_size": null}}}, {"quantity": "the reaction energy, in eV", "methods_and_checks": ["Plane-wave PAW DFT on slabs in VASP 6.6.1, with no zero-point terms. A learned potential proposed the structures, r²SCAN+rVV10 converged them, and any other method is a single point on those. Where 17 saddles from the same search were set against experiments, mostly for small molecules on silicon and metals, r²SCAN+rVV10's energy from the gas was off by 0.38 eV on average (70% of their mean size), and too low in 16. Against seven measured activation energies of eliminations from silanes, halodisilanes and germanes in the gas, r²SCAN+rVV10 with zero-point terms was off by 0.18 eV on average (8%), and missed our mark on the changes between like reactions (0.28 eV off, or about 100% of their mean size). On those molecules ωB97M-V (7%) and CCSD(T) (5%) met our marks. The highest step of one atom's removal didn't predict the measured activation energies of eight whole etches of Si and SiO₂, and missed our mark. Three of those, all by halogens or their atoms, had a stage for which no path to a stable product was found, and the other five were off by 0.8 eV on average (about 80%). These checks, and any counts of repeated searches, are from calculations in our DFT code, another code. The quickest 26 of 28 steps that were searched afresh in both codes had the same sort of outcome, though in one a search found only a part of the path. Their r²SCAN+rVV10 barriers and other energies differed by a mean 0.018 eV (under 2%), and by at most 0.05 eV but for two reaction energies (0.13 and 0.28 eV), whose searches probably found different products. The other 2 weren't compared. RPBE has no dispersion term, so can put a state that dispersion binds, as it does a large adsorbed molecule, far too high. The methods' agreement is therefore also counted without it. A value “on a cluster” is a hybrid's on the slab, corrected to the named method on a cluster that is cut from it, and so isn't independent of that hybrid's."], "members": [{"member": "to *Si (a back bond)", "note": "On its path the second molecule reacts by itself, and relays no proton, and the first only takes its place afterwards.", "r²SCAN+rVV10": -1.01, "CCSD(T) on a cluster": -0.95, "HSE06-D3(BJ)": -0.79, "rev-vdW-DF2": -0.89, "RPBE": -0.65, "ωB97M-V on a cluster": -1.02}, {"member": "to *SiH (a chain bond)", "note": "Its own record lists a doubt.", "r²SCAN+rVV10": -0.42, "CCSD(T) on a cluster": -0.34, "HSE06-D3(BJ)": -0.24, "rev-vdW-DF2": -0.27, "RPBE": 0.26, "ωB97M-V on a cluster": -0.44}], "agreement": {"margin": 0.03, "all methods but CCSD(T) on a cluster and RPBE and ωB97M-V on a cluster": {"on_each_member's_sign": {"agree": 2, "disagree": 0}, "on_each_pair's_order": {"agree": 1, "disagree": 0}}, "all methods": {"on_each_member's_sign": {"agree": 1, "disagree": 1}, "on_each_pair's_order": {"agree": 1, "disagree": 0}}, "HSE06-D3(BJ) against r²SCAN+rVV10": {"on_each_member's_sign": {"agree": 2, "disagree": 0}, "on_each_pair's_order": {"agree": 1, "disagree": 0}, "mean_difference": 0.2, "mean_absolute_difference_as_percent_of_the_mean_size": 28.0, "mean_absolute_difference_in_changes_between_members_as_percent_of_their_mean_size": 6.8}, "rev-vdW-DF2 against r²SCAN+rVV10": {"on_each_member's_sign": {"agree": 2, "disagree": 0}, "on_each_pair's_order": {"agree": 1, "disagree": 0}, "mean_difference": 0.135, "mean_absolute_difference_as_percent_of_the_mean_size": 18.9, "mean_absolute_difference_in_changes_between_members_as_percent_of_their_mean_size": 5.1}, "CCSD(T) on a cluster against r²SCAN+rVV10": {"on_each_member's_sign": {"agree": 2, "disagree": 0}, "on_each_pair's_order": {"agree": 1, "disagree": 0}, "mean_difference": 0.07, "mean_absolute_difference_as_percent_of_the_mean_size": 9.8, "mean_absolute_difference_in_changes_between_members_as_percent_of_their_mean_size": 3.4}, "RPBE against r²SCAN+rVV10": {"on_each_member's_sign": {"agree": 1, "disagree": 1}, "on_each_pair's_order": {"agree": 1, "disagree": 0}, "mean_difference": 0.52, "mean_absolute_difference_as_percent_of_the_mean_size": 72.7, "mean_absolute_difference_in_changes_between_members_as_percent_of_their_mean_size": 54.2}, "ωB97M-V on a cluster against r²SCAN+rVV10": {"on_each_member's_sign": {"agree": 2, "disagree": 0}, "on_each_pair's_order": {"agree": 1, "disagree": 0}, "mean_difference": -0.015, "mean_absolute_difference_as_percent_of_the_mean_size": 2.1, "mean_absolute_difference_in_changes_between_members_as_percent_of_their_mean_size": 1.7}}}]}